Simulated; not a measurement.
{"formula": "KMgH3", "space_group": "Pm-3m", "property": "lattice thermal conductivity", "of": {"temperature_K": 600}, "method": {"name": "the phonons' Boltzmann equation with three-phonon, four-phonon and isotope scattering, and wave-like tunnelling between branches, on forces from r²SCAN", "program": "The DFT code, phono3py 4.13 and FourPhonon 1.3, with our own scripts for the force constants", "known_error": "In our test of r²SCAN near 300 K on 7 crystals with such strongly damped phonons, it was typically a factor of 1.4 from the measured value, and mostly too low. None of those was a metal or a magnet, or held hydrogen."}, "notes": ["The conductivity is a mean over directions, for the perfect lattice as it is at 0 K, whether or not that survives to this temperature.", "The force constants were fitted to the forces in 74 randomly displaced supercells, with Born charges found by perturbation theory with r²SCAN.", "The strongest bonds set the cubic forces' share, which says little of a loosely held atom.", "The carriers' medians are weighted by the heat that each mode carries, and that of the free path needn't be the product of the other two. These medians follow whichever modes still carry the heat, so more scattering can raise them.", "Branches are counted from the lowest at each wavevector.", "The phonons' mesh has 2,197 wavevectors, and a listed mode's share of the heat is that of all its equivalent wavevectors together. The modes nearest Γ also stand for the longer waves that the mesh misses, so their shares, and those of the lowest frequencies, depend on the mesh.", "Tunnelling between branches is in the conductivity, and is left out of the shares of the heat and of the medians.", "The grains' walls are taken to scatter every phonon.", "Hydrogen's zero-point motion is large, and its effect on the force constants is left out. In our test, r²SCAN gave LiH 1.5 times its measured conductivity, and NaH 3 times a pressed pellet's.", "Wavevectors q are in the reciprocal axes of the conventional cell.", "The remaining notes are on the crystal's structure and ground state.", "The gap in r²SCAN is typically 20 to 30% too narrow, by our tests."], "caution": "Some of these results are doubtful; see the notes after them.", "structure": {"cell": {"a": 3.992}, "sites": [["K", "1a", 0, 0, 0], ["Mg", "1b", 0.5, 0.5, 0.5], ["H", "3c", 0, 0.5, 0.5]], "relaxed_in": "r²SCAN", "starting_structure": "a measured one from the Crystallography Open Database"}, "values": {"conductivity_W_per_m_K": 5.4, "isotopically_pure_conductivity_W_per_m_K": 5.6, "conductivity_in_100_nm_grains_W_per_m_K": 4.3, "frequency_below_which_heat_is_carried_in_100_nm_grains_cm-1": {"50%": 118, "90%": 595}, "percent_of_heat_by_the_lowest_three_branches_in_100_nm_grains": 58, "lattice_thermal_diffusivity_mm2_per_s": 2.0, "isochoric_heat_capacity_MJ_per_m3_K": 2.65, "heat_carriers": {"median_free_path_nm": 13, "median_speed_km_per_s": 4.0, "median_lifetime_ps": 3.8, "percent_of_heat_capacity_that_carries_half_the_heat": 1.5}, "frequency_below_which_heat_is_carried_cm-1": {"50%": 95, "90%": 541}, "percent_of_heat_by_frequency_cm-1": {"0 to 100": 52, "100 to 200": 18, "200 to 300": 19, "300 to 400": 0, "400 to 500": 0, "500 to 600": 3, "600 to 700": 4, "over 700": 4}, "percent_of_heat_by_branch": {"1": 18, "2": 22, "3": 26, "4": 9, "5": 10, "6": 3, "7 to 15": 11}, "modes_that_carry_the_most_heat": [{"branch": 3, "at": "q = (1/13, 1/13, 0)", "equivalent_wavevectors": 12, "frequency_cm-1": 63, "speed_km_per_s": 6.6, "lifetime_ps": 16, "percent_of_heat": 8.2}, {"branch": 2, "at": "q = (1/13, 1/13, 0)", "equivalent_wavevectors": 12, "frequency_cm-1": 44, "speed_km_per_s": 4.7, "lifetime_ps": 16, "percent_of_heat": 4.0}, {"branch": 3, "at": "q = (2/13, 1/13, 0)", "equivalent_wavevectors": 24, "frequency_cm-1": 94, "speed_km_per_s": 5.7, "lifetime_ps": 5.8, "percent_of_heat": 3.4}, {"branch": 1, "at": "q = (1/13, 0, 0)", "equivalent_wavevectors": 6, "frequency_cm-1": 31, "speed_km_per_s": 4.8, "lifetime_ps": 22, "percent_of_heat": 3.3}, {"branch": 2, "at": "q = (1/13, 0, 0)", "equivalent_wavevectors": 6, "frequency_cm-1": 31, "speed_km_per_s": 4.8, "lifetime_ps": 22, "percent_of_heat": 3.3}, {"branch": 3, "at": "q = (1/13, 0, 0)", "equivalent_wavevectors": 6, "frequency_cm-1": 41, "speed_km_per_s": 6.2, "lifetime_ps": 13, "percent_of_heat": 3.3}, {"branch": 3, "at": "q = (1/13, 1/13, 1/13)", "equivalent_wavevectors": 8, "frequency_cm-1": 79, "speed_km_per_s": 6.5, "lifetime_ps": 11, "percent_of_heat": 3.0}, {"branch": 2, "at": "q = (2/13, 1/13, 0)", "equivalent_wavevectors": 24, "frequency_cm-1": 67, "speed_km_per_s": 4.2, "lifetime_ps": 10, "percent_of_heat": 3.0}], "heat_capacity_weighted_anharmonic_linewidth_percent_of_frequency": 8.0, "cubic_forces_at_classical_thermal_displacements_percent_of_harmonic": 25, "four_phonon_percent_of_heat_carrying_phonons_scattering": 14, "tunnelling_percent_of_conductivity": 8}, "ground_state": {"method": "r²SCAN", "program": "dft", "energy_above_hull_meV_per_atom": 0, "magnetic_order": "none"}, "notes_on_the_results": {"notes": ["The conductivity would be 16% higher without four-phonon scattering, and unchanged in the relaxation-time approximation.", "Our own correction for the longest sound waves, which phono3py's mesh samples poorly, gives 10% of the conductivity.", "Tunnelling isn't calculated again for the mean values without four-phonon scattering, with one isotope of each element and in grains, but is held at 0.43 W/(m K).", "By the fitted force constants, the lowest optical mode at Γ is 195 cm⁻¹, with 57% of its kinetic energy on Mg and 41% on K; and the lowest mode of the waves that double the cell, at M, is 126 cm⁻¹, with 100% of its kinetic energy on K.", "At 600 K its phonons are strongly damped. Heat then also shifts their frequencies, which is left out, and can change the value by a third or more.", "A separate calculation of its harmonic spectrum, by frozen waves, found no imaginary mode at its own wavevectors.", "The remaining notes are on the crystal's structure and ground state.", "Learned potentials relaxed some other structures of this formula and put them higher, and DFT didn't calculate them, so one may still be lower."]}, "run_times": {"this_property": ["Drawing of randomly displaced supercells: 1 s on 4 vCPUs (Intel Xeon).", "r²SCAN single point, 74 runs: from 6 s (20 atoms, 16 k-points) to 13 s (30 atoms, 18 k-points) on 4 vCPUs (AMD EPYC), summing to 11 min.", "r²SCAN single point, 4 runs (30 atoms): from 7 s (36 k-points) to 9 s (48 k-points) on 16 vCPUs (AMD EPYC), summing to 33 s.", "r²SCAN DFPT permittivity and Born charges with their ground state (5 atoms, 128 k-points, further k-points of its own for the field's response): 6 s on 4 vCPUs (AMD EPYC).", "phono3py and FourPhonon, phonon Boltzmann transport with three-phonon scattering and randomly sampled four-phonon processes, after a fit of force constants to given forces (5 atoms, 2,197 three-phonon q-points): 70 s on 16 vCPUs (AMD EPYC).", "Together these used 72 vCPU-minutes."]}}